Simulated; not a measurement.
{"formula": "Ba3Pd2Bi3", "space_group": "Cmcm", "property": "plasma frequency and Fermi velocity", "method": {"name": "r²SCAN+rVV10", "program": "The DFT code and BoltzTraP2 26.3.1", "known_error": "In our tests on 28 metals, its plasma frequencies missed the measured ones by 13% in the median and were mostly too high, most of all in the magnets Fe and FeSn, at 1.7 and 2.6 times the measured."}, "notes": ["BoltzTraP2 interpolated the bands from 574 irreducible k-points. The sums over the Fermi surface are at 300 K, without spin–orbit coupling. The plasma frequency is Drude's, unscreened. All electrons are taken to have one mean free path λ, which isn't calculated. Correlations that make electrons heavier are left out."], "values": {"plasma_frequency_eV": 2.29, "rms_fermi_velocity_1e5_m_per_s": 4.3, "resistivity_times_mean_free_path_1e-16_ohm_m2": 42.2, "lowest_plasma_frequency_eV": 1.95, "highest_plasma_frequency_eV": 2.72, "resistivity_times_mean_free_path_along_best_axis_1e-16_ohm_m2": 30.5, "resistivity_times_mean_free_path_along_worst_axis_1e-16_ohm_m2": 53.4}, "structure": {"cell": {"a": 4.961, "b": 12.075, "c": 16.75}, "sites": [["Ba", "4c", 0, 0.1246, 0.25], ["Ba", "8f", 0, 0.4121, 0.1096], ["Pd", "8f", 0, 0.2979, 0.5965], ["Bi", "4c", 0, 0.8204, 0.25], ["Bi", "8f", 0, 0.1293, 0.0342]], "relaxed_in": "r²SCAN+rVV10", "starting_structure": "a calculated one from the Alexandria database"}, "ground_state": {"method": "r²SCAN+rVV10", "program": "dft", "energy_above_hull_meV_per_atom": 32, "magnetic_order": "none"}, "notes_on_the_results": {"notes": ["The plasma frequency is 2.72 eV along a, 2.14 along b and 1.95 along c, with a root mean square of 2.29. On their own k-mesh, these sums have 0.34 states per eV and atom at the Fermi level.", "The resistivity times λ is 30.5 × 10⁻¹⁶ Ω m² along a, 51.1 along b and 53.4 along c, with a harmonic mean of 42.2."]}, "run_times": {"this_property": ["r²SCAN+rVV10 single point with band energies, 7 runs (16 atoms, 96 k-points): from 19 s (bands at 42 k-points) to 72 s (bands at 320 k-points) on 16 vCPUs, summing to 6.0 min.", "BoltzTraP2, band interpolation and Boltzmann transport, 4 runs (16 atoms, 9 bands): from 2 s (42 irreducible k-points) to 5 s (574 irreducible k-points) on 4 vCPUs (AMD EPYC), summing to 11 s.", "Together these used 96 vCPU-minutes."]}}